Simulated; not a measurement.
{"material": "SrZrO₃/La₀.₅Bi₀.₅Sc₀.₇₅Lu₀.₂₅O₃ on LaScO₃(001)", "family": "junctions of perovskite oxides", "design": {"substrate": "LaScO3", "face": "001", "first": "SrZrO3", "second": "La0.5Bi0.5Sc0.75Lu0.25O3"}, "junction": "SrZrO₃/La₀.₅Bi₀.₅Sc₀.₇₅Lu₀.₂₅O₃ on LaScO₃(001)", "structure": "perovskite", "substrate": "LaScO₃", "face": "(001)", "method": {"program": "dft", "version": "0.2.0 for most permittivities and relaxations of superlattices", "settings": "PAW at 520 eV. Each layer is relaxed in r²SCAN as a strained bulk crystal. Its band edges are those of a dielectric-dependent hybrid, which is PBE0 with its share of exact exchange set once to the inverse of the layer's electronic permittivity in r²SCAN. r²SCAN adds the shifts from a finer k-mesh and from spin–orbit coupling. The potentials at the atoms of an r²SCAN superlattice line up the two layers, whose middles are held while the interfaces relax, and the barriers are the mean of its two interfaces'."}, "check_against_measurements": {"summary": "The barrier for holes was compared with five measured junctions (Schafranek et al., 2011; Treske et al., 2015; Baniecki et al., 2017; Kim et al., 2019; Hoffmann et al., 2026), which are too few for a verdict. Two of the five are photoemission values that their authors think 0.3 and 0.4 eV too small, and two more junctions were left out since laboratories disagree. Its mean error was 0.58 eV in a value, more than the measured values' mean size of 0.34 eV, and 0.43 eV in a change between two junctions, which beats predicting no change (0.73 eV) only through one of the five. Two barriers calculated as 1.1 eV were measured as 0.16 and 0.30 eV, and one calculated as −0.54 eV as 0.15 eV. HSE06, which hadn't been chosen beforehand, did better on the same five, with 0.37 eV in a value and 0.16 eV in a change. The barrier for electrons did worse than predicting no change, with a mean error of 1.2 eV on six junctions, whose values were derived from valence offsets and gaps, or from tunnelling fits that their authors call underestimates (Kim et al., 2017 and 2019; Cho et al., 2021). Alloys and the gaps are unchecked.", "properties": {"barrier for holes": {"bar": "missed, with too few cases, an error in a change of 0.43 eV, against a bar of 0.35 and 0.73 for predicting no change, and an error in a value of 0.58 eV, against a bar of 0.17", "least_change_taken_as_resolved": "0.75 eV"}}, "failed": {"barrier for electrons": "an error in a change of 0.83 eV, against a bar of 0.13 and 0.27 for predicting no change"}}, "warnings": "An alloy is one small ordered cell, the interfaces are undoped, and the atoms don't vibrate. Whether a layer could be grown, or would relax its strain, separate or take another structure, is untested. Each bulk layer keeps a centre of inversion, so a ferroelectric is calculated unpolarised. The superlattice's free planes can polarise. In five junctions with a titanate, barring their moves in the plane changed the r²SCAN line-up by up to 0.05 eV. Relaxed in the DFT code's r²SCAN, eleven alloys' lattice constants lay from 0.1% below to 0.8% above the interpolated ones, so an alloy's strains can be out by that much. Two B cations in equal amounts are in rock-salt order, whose gap may be far from a random alloy's. The layers share an AO plane at one interface and a BO₂ plane at the other, and the barriers are the mean of the two. Those planes leave no charge even where the cations' valences differ, so any electron gas is left out.", "definitions": "The barrier for electrons is the second layer's conduction edge less the first's, and that for holes is the first's valence edge less the second's. Of the four methods, the last is the result, and the only one that the check against measurements speaks of. The substrate only sets the lattice in the plane. Strain is positive under tension, against a lattice that in an alloy is interpolated linearly between calculated ones.", "barriers_from_the_first_layer_into_the_second_eV": {"r²SCAN": {"electrons": -0.058, "holes": -0.712}, "HSE06": {"electrons": -0.089, "holes": -0.965}, "dielectric-dependent hybrid": {"electrons": -0.228, "holes": -1.174}, "that hybrid with spin–orbit coupling": {"electrons": -0.87, "holes": -1.181}}, "calculated_alignment": "straddling (type I)", "layers": [{"material": "SrZrO₃", "is_an_ordered_model_of_an_alloy": false, "strains_along_the_cell_vectors_in_the_plane_percent": [-1.36, -1.36], "principal_strains_in_the_plane_percent": [-1.36, -1.36], "strain_along_the_growth_percent": 0.92, "mean_bonds_A": {"Zr–O": 2.091}, "mean_B_O_B_angles_degrees": {"in the plane": 154.2, "across the plane": 157.8}, "electronic_permittivity_r2scan": 4.25, "share_of_exact_exchange": 0.235, "orbitals_of_the_edges_r2scan": {"valence": {"O 2p": 0.977, "Sr 5s": 0.009}, "conduction": {"O 2p": 0.026, "Zr 4d": 0.973}}, "gap_eV": {"r²SCAN": 4.27, "HSE06": 5.288, "dielectric-dependent hybrid": 5.908, "that hybrid with spin–orbit coupling": 5.902}, "structure_before_relaxing_A": {"symbols": ["O", "O", "O", "O", "O", "O", "O", "O", "O", "O", "O", "O", "Zr", "Zr", "Zr", "Zr", "Sr", "Sr", "Sr", "Sr"], "cell": [[5.733, 0.0, 0.0], [0.0, 5.733, 0.0], [0.0, 0.0, 8.287776]], "positions": [[1.289925, 1.576575, -0.20718], [4.156425, 1.289925, 0.20718], [1.576575, 4.443075, -0.20718], [4.443075, 4.156425, 0.20718], [0.286671, 0.0, 2.071944], [2.579829, 2.8665, 2.071944], [1.289925, 1.576575, 4.351068], [4.156425, 1.289925, 3.936709], [1.576575, 4.443075, 4.351068], [4.443075, 4.156425, 3.936709], [-0.286671, 0.0, 6.215832], [3.153171, 2.8665, 6.215832], [0.0, 0.0, 0.0], [2.8665, 2.8665, 0.0], [0.0, 0.0, 4.143888], [2.8665, 2.8665, 4.143888], [2.8665, 0.0, 2.071944], [0.0, 2.8665, 2.071944], [2.8665, 0.0, 6.215832], [0.0, 2.8665, 6.215832]]}, "structure_after_relaxing_A": {"symbols": ["O", "O", "O", "O", "O", "O", "O", "O", "O", "O", "O", "O", "Zr", "Zr", "Zr", "Zr", "Sr", "Sr", "Sr", "Sr"], "cell": [[5.733, 0.0, 0.0], [0.0, 5.733, 0.0], [0.0, 0.0, 8.29551]], "positions": [[1.1853, 1.681576, 7.99214], [4.0518, 1.184924, 0.30337], [1.6812, 4.548076, 7.99214], [4.5477, 4.051424, 0.30337], [0.394808, 0.096885, 2.073877], [2.471692, 2.963385, 2.073877], [1.1853, 1.681576, 4.451125], [4.0518, 1.184924, 3.844385], [1.6812, 4.548076, 4.451125], [4.5477, 4.051424, 3.844385], [5.338192, -0.096885, 6.221632], [3.261308, 2.769615, 6.221632], [0.0, 0.0, -0.0], [2.8665, 2.8665, -0.0], [0.0, 0.0, 4.147755], [2.8665, 2.8665, 4.147755], [2.894818, -0.169758, 2.073877], [-0.028318, 2.696742, 2.073877], [2.838182, 0.169758, 6.221632], [0.028318, 3.036258, 6.221632]]}}, {"material": "La₀.₅Bi₀.₅Sc₀.₇₅Lu₀.₂₅O₃", "is_an_ordered_model_of_an_alloy": true, "strains_along_the_cell_vectors_in_the_plane_percent": [-0.49, -0.49], "principal_strains_in_the_plane_percent": [-0.49, -0.49], "strain_along_the_growth_percent": 0.61, "mean_bonds_A": {"Sc–O": 2.118, "Lu–O": 2.192}, "mean_B_O_B_angles_degrees": {"in the plane": 144.3, "across the plane": 144.8}, "electronic_permittivity_r2scan": 5.23, "share_of_exact_exchange": 0.191, "orbitals_of_the_edges_r2scan": {"valence": {"O 2p": 0.792, "Lu 4f": 0.011, "La 5d": 0.009, "La 4f": 0.011, "Bi 6s": 0.156, "Bi 6p": 0.015}, "conduction": {"O 2s": 0.057, "O 2p": 0.146, "Sc 3d": 0.189, "Lu 5d": 0.049, "La 5d": 0.017, "La 4f": 0.031, "Bi 6s": 0.005, "Bi 6p": 0.496}}, "gap_eV": {"r²SCAN": 3.5, "HSE06": 4.233, "dielectric-dependent hybrid": 4.506, "that hybrid with spin–orbit coupling": 3.851}, "structure_before_relaxing_A": {"symbols": ["O", "O", "O", "O", "O", "O", "O", "O", "O", "O", "O", "O", "Sc", "Sc", "Sc", "Lu", "La", "Bi", "La", "Bi"], "cell": [[5.733, 0.0, 0.0], [0.0, 5.733, 0.0], [0.0, 0.0, 8.170851]], "positions": [[1.289925, 1.576575, -0.204278], [4.156425, 1.289925, 0.204278], [1.576575, 4.443075, -0.204278], [4.443075, 4.156425, 0.204278], [0.28664, 0.0, 2.042713], [2.57986, 2.8665, 2.042713], [1.289925, 1.576575, 4.289704], [4.156425, 1.289925, 3.881147], [1.576575, 4.443075, 4.289704], [4.443075, 4.156425, 3.881147], [-0.28664, 0.0, 6.128138], [3.15314, 2.8665, 6.128138], [0.0, 0.0, 0.0], [2.8665, 2.8665, 0.0], [0.0, 0.0, 4.085425], [2.8665, 2.8665, 4.085425], [2.8665, 0.0, 2.042713], [0.0, 2.8665, 2.042713], [2.8665, 0.0, 6.128138], [0.0, 2.8665, 6.128138]]}, "structure_after_relaxing_A": {"symbols": ["O", "O", "O", "O", "O", "O", "O", "O", "O", "O", "O", "O", "Sc", "Sc", "Sc", "Lu", "La", "Bi", "La", "Bi"], "cell": [[5.733, 0.0, 0.0], [0.0, 5.733, 0.0], [-0.002491, -0.04218, 8.196709]], "positions": [[1.140034, 1.685165, 7.695098], [3.970004, 1.11671, 0.368073], [1.760505, 4.574111, 7.828636], [4.590475, 4.005655, 0.501611], [0.565126, 0.198067, 2.038546], [2.191566, 3.026882, 1.998512], [1.064325, 1.715883, 4.654535], [3.955956, 1.012142, 3.728867], [1.774553, 4.678678, 4.467842], [4.666184, 3.974937, 3.542174], [5.165383, -0.240247, 6.158163], [3.538944, 2.663938, 6.198197], [0.0, 0.0, -0.0], [2.8665, 2.8665, 0.0], [-0.001245, -0.02109, 4.098355], [2.865255, 2.84541, 4.098355], [2.901483, -0.235988, 2.026398], [-0.062598, 2.66899, 2.000757], [2.829027, 0.193809, 6.170312], [0.060107, 3.02183, 6.195952]]}}], "superlattice": {"thicknesses_A": {"La₀.₅Bi₀.₅Sc₀.₇₅Lu₀.₂₅O₃": 22.5, "SrZrO₃": 27.0}, "atoms_held": [1, 3, 6, 8, 11, 14, 17, 20, 23, 26, 29, 31, 34, 36, 39, 42, 45, 48, 51, 53, 56, 59, 63, 66, 70, 73, 76, 79, 82, 85, 89, 92, 95, 98, 102, 105, 108, 111, 115, 118], "structure_before_relaxing_A": {"symbols": ["O", "O", "O", "O", "O", "O", "O", "O", "O", "O", "O", "O", "O", "O", "O", "O", "O", "O", "O", "O", "O", "O", "O", "O", "O", "O", "O", "O", "O", "O", "O", "O", "O", "Sc", "Sc", "Sc", "Sc", "Sc", "Sc", "Sc", "Sc", "Lu", "Lu", "Lu", "La", "La", "La", "Bi", "Bi", "Bi", "La", "La", "Bi", "Bi", "Bi", "O", "O", "O", "O", "O", "O", "O", "O", "O", "O", "O", "O", "O", "O", "O", "O", "O", "O", "O", "O", "O", "O", "O", "O", "O", "O", "O", "O", "O", "O", "O", "O", "O", "O", "O", "O", "O", "O", "O", "Zr", "Zr", "Zr", "Zr", "Zr", "Zr", "Zr", "Zr", "Zr", "Zr", "Zr", "Zr", "Zr", "Sr", "Sr", "Sr", "Sr", "Sr", "Sr", "Sr", "Sr", "Sr", "Sr", "Sr", "Sr", "Sr"], "cell": [[5.733, 0.0, 0.0], [0.0, 5.733, 0.0], [-0.00685, -0.115995, 49.501357]], "positions": [[1.135675, 1.61135, 48.999746], [1.140034, 1.685165, 7.695098], [1.137543, 1.642985, 15.891807], [3.967513, 1.07453, 8.564782], [3.965022, 1.03235, 16.761491], [1.756146, 4.500296, 49.133284], [1.760505, 4.574111, 7.828636], [1.758014, 4.531931, 16.025345], [4.587984, 3.963475, 8.69832], [4.585493, 3.921295, 16.895029], [0.565126, 0.198067, 2.038546], [0.562635, 0.155887, 10.235255], [0.560144, 0.113707, 18.431964], [2.191566, 3.026882, 1.998512], [2.189075, 2.984702, 10.195221], [2.186584, 2.942522, 18.39193], [1.064325, 1.715883, 4.654535], [1.061834, 1.673703, 12.851244], [1.059343, 1.631523, 21.047953], [3.955956, 1.012142, 3.728867], [3.953465, 0.969962, 11.925576], [3.950974, 0.927782, 20.122285], [1.774553, 4.678678, 4.467842], [1.772062, 4.636498, 12.664551], [1.769571, 4.594318, 20.86126], [4.666184, 3.974937, 3.542174], [4.663693, 3.932757, 11.738883], [4.661202, 3.890577, 19.935592], [5.165383, 5.492753, 6.158163], [5.162892, 5.450573, 14.354872], [3.538944, 2.663938, 6.198197], [3.536453, 2.621758, 14.394906], [3.533962, 2.579578, 22.591615], [-0.0, -0.0, -0.0], [5.730509, 5.69082, 8.196709], [5.728018, 5.64864, 16.393418], [2.864009, 2.82432, 8.196709], [2.861518, 2.78214, 16.393418], [5.731755, 5.71191, 4.098355], [5.729264, 5.66973, 12.295064], [5.726773, 5.62755, 20.491773], [2.865255, 2.84541, 4.098355], [2.862764, 2.80323, 12.295064], [2.860273, 2.76105, 20.491773], [2.901483, 5.497012, 2.026398], [2.898992, 5.454832, 10.223107], [2.896501, 5.412652, 18.419816], [5.670402, 2.66899, 2.000757], [5.667911, 2.62681, 10.197466], [5.66542, 2.58463, 18.394175], [2.829027, 0.193809, 6.170312], [2.826536, 0.151629, 14.367021], [0.060107, 3.02183, 6.195952], [0.057616, 2.97965, 14.392661], [0.055125, 2.93747, 22.58937], [1.17845, 1.565581, 24.311457], [1.17845, 1.565581, 32.606967], [1.17845, 1.565581, 40.902477], [4.04495, 1.068929, 24.918197], [4.04495, 1.068929, 33.213707], [4.04495, 1.068929, 41.509217], [4.0518, 1.184924, 0.30337], [1.67435, 4.432081, 24.311457], [1.67435, 4.432081, 32.606967], [1.67435, 4.432081, 40.902477], [4.54085, 3.935429, 24.918197], [4.54085, 3.935429, 33.213707], [4.54085, 3.935429, 41.509217], [4.5477, 4.051424, 0.30337], [0.387958, -0.01911, 26.688704], [0.387958, -0.01911, 34.984214], [0.387958, -0.01911, 43.279724], [2.464842, 2.84739, 26.688704], [2.464842, 2.84739, 34.984214], [2.464842, 2.84739, 43.279724], [1.17845, 1.565581, 29.065952], [1.17845, 1.565581, 37.361462], [1.17845, 1.565581, 45.656972], [4.04495, 1.068929, 28.459212], [4.04495, 1.068929, 36.754722], [4.04495, 1.068929, 45.050232], [1.67435, 4.432081, 29.065952], [1.67435, 4.432081, 37.361462], [1.67435, 4.432081, 45.656972], [4.54085, 3.935429, 28.459212], [4.54085, 3.935429, 36.754722], [4.54085, 3.935429, 45.050232], [5.331342, 5.52012, 22.540949], [5.331342, 5.52012, 30.836459], [5.331342, 5.52012, 39.131969], [5.331342, 5.52012, 47.427479], [3.254458, 2.65362, 30.836459], [3.254458, 2.65362, 39.131969], [3.254458, 2.65362, 47.427479], [5.72615, 5.617005, 24.614827], [5.72615, 5.617005, 32.910337], [5.72615, 5.617005, 41.205847], [2.85965, 2.750505, 24.614827], [2.85965, 2.750505, 32.910337], [2.85965, 2.750505, 41.205847], [2.8665, 2.8665, 0.0], [5.72615, 5.617005, 28.762582], [5.72615, 5.617005, 37.058092], [5.72615, 5.617005, 45.353602], [2.85965, 2.750505, 28.762582], [2.85965, 2.750505, 37.058092], [2.85965, 2.750505, 45.353602], [2.887968, 5.447247, 26.688704], [2.887968, 5.447247, 34.984214], [2.887968, 5.447247, 43.279724], [5.697832, 2.580747, 26.688704], [5.697832, 2.580747, 34.984214], [5.697832, 2.580747, 43.279724], [2.831332, 0.053763, 22.540949], [2.831332, 0.053763, 30.836459], [2.831332, 0.053763, 39.131969], [2.831332, 0.053763, 47.427479], [0.021468, 2.920263, 30.836459], [0.021468, 2.920263, 39.131969], [0.021468, 2.920263, 47.427479]]}, "structure_after_relaxing_A": {"symbols": ["O", "O", "O", "O", "O", "O", "O", "O", "O", "O", "O", "O", "O", "O", "O", "O", "O", "O", "O", "O", "O", "O", "O", "O", "O", "O", "O", "O", "O", "O", "O", "O", "O", "Sc", "Sc", "Sc", "Sc", "Sc", "Sc", "Sc", "Sc", "Lu", "Lu", "Lu", "La", "La", "La", "Bi", "Bi", "Bi", "La", "La", "Bi", "Bi", "Bi", "O", "O", "O", "O", "O", "O", "O", "O", "O", "O", "O", "O", "O", "O", "O", "O", "O", "O", "O", "O", "O", "O", "O", "O", "O", "O", "O", "O", "O", "O", "O", "O", "O", "O", "O", "O", "O", "O", "O", "Zr", "Zr", "Zr", "Zr", "Zr", "Zr", "Zr", "Zr", "Zr", "Zr", "Zr", "Zr", "Zr", "Sr", "Sr", "Sr", "Sr", "Sr", "Sr", "Sr", "Sr", "Sr", "Sr", "Sr", "Sr", "Sr"], "cell": [[5.733, 0.0, 0.0], [0.0, 5.733, 0.0], [-0.00685, -0.115995, 49.501357]], "positions": [[1.169562, 1.590146, 49.143681], [1.140034, 1.685165, 7.695098], [1.11918, 1.648569, 15.898743], [3.967513, 1.07453, 8.564782], [3.947971, 1.026522, 16.740883], [1.742567, 4.479894, 49.202408], [1.760505, 4.574111, 7.828636], [1.741349, 4.534026, 16.024652], [4.587984, 3.963475, 8.69832], [4.540984, 3.950159, 16.944095], [0.564616, 0.224616, 2.057406], [0.562635, 0.155887, 10.235255], [0.5315, 0.166218, 18.408855], [2.224122, 3.01715, 2.002662], [2.189075, 2.984702, 10.195221], [2.200904, 2.917252, 18.383034], [1.073989, 1.717978, 4.660978], [1.061834, 1.673703, 12.851244], [0.988987, 1.692917, 20.875605], [3.977201, 1.03314, 3.70748], [3.953465, 0.969962, 11.925576], [3.973157, 0.939603, 20.046537], [1.792711, 4.693969, 4.449984], [1.772062, 4.636498, 12.664551], [1.751787, 4.587655, 20.764488], [4.661415, 3.985138, 3.530797], [4.663693, 3.932757, 11.738883], [4.764553, 3.800517, 20.20548], [5.165547, 5.500708, 6.158774], [5.162892, 5.450573, 14.354872], [3.543319, 2.659216, 6.200838], [3.536453, 2.621758, 14.394906], [3.481058, 2.655832, 22.590087], [0.035401, 0.003266, -0.024478], [5.730509, 5.69082, 8.196709], [5.698674, 5.633437, 16.372157], [2.864009, 2.82432, 8.196709], [2.87583, 2.790064, 16.393356], [5.733298, 5.702993, 4.0964], [5.729264, 5.66973, 12.295064], [5.753356, 5.660592, 20.471056], [2.877593, 2.85472, 4.102832], [2.862764, 2.80323, 12.295064], [2.829579, 2.74823, 20.487477], [2.901695, 5.511659, 2.032745], [2.898992, 5.454832, 10.223107], [2.87054, 5.419392, 18.396292], [5.670711, 2.625942, 1.97183], [5.667911, 2.62681, 10.197466], [5.713108, 2.495757, 18.455935], [2.829131, 0.195414, 6.171571], [2.826536, 0.151629, 14.367021], [0.063658, 3.010353, 6.193969], [0.057616, 2.97965, 14.392661], [-0.072061, 3.101483, 22.33748], [1.221327, 1.576987, 24.219686], [1.17845, 1.565581, 32.606967], [1.177528, 1.565382, 40.899611], [4.094836, 1.122493, 24.979542], [4.04495, 1.068929, 33.213707], [4.04261, 1.070614, 41.508143], [4.041496, 1.192165, 0.401604], [1.714895, 4.471848, 24.347515], [1.67435, 4.432081, 32.606967], [1.672962, 4.432136, 40.902096], [4.516447, 4.007507, 25.01298], [4.54085, 3.935429, 33.213707], [4.536887, 3.935382, 41.508441], [4.566832, 4.025168, 0.451717], [0.427895, 0.019808, 26.692894], [0.387958, -0.01911, 34.984214], [0.384576, -0.015075, 43.280951], [2.450292, 2.833826, 26.697294], [2.464842, 2.84739, 34.984214], [2.456427, 2.844397, 43.274494], [1.197166, 1.566587, 29.094688], [1.17845, 1.565581, 37.361462], [1.183958, 1.562296, 45.665128], [4.069181, 1.093974, 28.463113], [4.04495, 1.068929, 36.754722], [4.04113, 1.073937, 45.04462], [1.67536, 4.432837, 29.074493], [1.67435, 4.432081, 37.361462], [1.665595, 4.423198, 45.654215], [4.534736, 3.961115, 28.449518], [4.54085, 3.935429, 36.754722], [4.530158, 3.938933, 45.032006], [5.286903, 5.402259, 22.552899], [5.33352, 5.52184, 30.837377], [5.331342, 5.52012, 39.131969], [5.308728, 5.490599, 47.426709], [3.264729, 2.661804, 30.840644], [3.254458, 2.65362, 39.131969], [3.279641, 2.663228, 47.420677], [5.739469, 5.644156, 24.624605], [5.72615, 5.617005, 32.910337], [5.725247, 5.616813, 41.213254], [2.870072, 2.775073, 24.653064], [2.85965, 2.750505, 32.910337], [2.858206, 2.750636, 41.197867], [2.826577, 2.858063, -0.06982], [5.740869, 5.628998, 28.762982], [5.72615, 5.617005, 37.058092], [5.713031, 5.620015, 45.379887], [2.865516, 2.757381, 28.772701], [2.85965, 2.750505, 37.058092], [2.854551, 2.753865, 45.327388], [2.91682, 5.456949, 26.696504], [2.887968, 5.447247, 34.984214], [2.882093, 5.450086, 43.275427], [5.691159, 2.595685, 26.697305], [5.697832, 2.580747, 34.984214], [5.692578, 2.577759, 43.275305], [2.813521, 0.103485, 22.551633], [2.83618, 0.057196, 30.840454], [2.831332, 0.053763, 39.131969], [2.823528, 0.05665, 47.402197], [0.026119, 2.926946, 30.841777], [0.021468, 2.920263, 39.131969], [0.022909, 2.944363, 47.407943]]}}, "run_times": ["r²SCAN relaxation of a strained layer in the DFT code, 4 runs (20 atoms): 33 to 212 s each on 16 vCPUs (AMD EPYC, Intel Xeon).", "r²SCAN bands and permittivity of a strained layer in the DFT code, 2 runs (20 atoms): 62 to 234 s each on 16 vCPUs (AMD EPYC, Intel Xeon).", "r²SCAN, HSE06, dielectric-dependent hybrid and spin–orbit levels of a strained layer in the DFT code, 2 runs (20 atoms): 94 to 612 s each on 16 vCPUs (AMD EPYC, Intel Xeon).", "r²SCAN relaxation of the superlattice (120 atoms): 501 s on 16 vCPUs (Intel Xeon)."]}